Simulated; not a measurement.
{"series": "Fluorite oxides with 2 La on cation sites and 2 H on anion sites, in a cell of 32 formula units, stress-free", "what_changes": "the host", "about": "These values are gathered from the members' own records, and the series may have further members that aren't given here. A pair of members is compared in the methods that have both. The methods disagree on it if two put it in opposite orders, each by more than any stated margin, and it's otherwise too close to tell if one is within that margin. Signs are counted likewise. A percentage is null where the mean size is within the margin. Agreement between methods doesn't show that they're right.", "quantities": [{"quantity": "the monoclinic (P2₁/c) phase's energy over the polar phase's, in meV per formula unit", "methods_and_checks": ["DFT, from structures that the learned potential PET-MAD proposed. Each semilocal functional has its own relaxations, and any other method is a single point on those of r²SCAN+rVV10. The nearest checks against measurements follow, for r²SCAN+rVV10. The tetragonal phase's energy over the monoclinic's at 0 K, against the heats of that change in hot HfO2 and ZrO2: 28% too high on 2 values (mark 30%); the change is 98% off. This missed our marks. Whether the dopants with which one lab found a high remanent polarisation (Y, La, Sr, Ba, Nd, Sm and Er) favour polar over monoclinic HfO2, at 6.25%, more than those with a low one (Al, Ga, In, Mg, Co and Ni): 42 of 42 pairs go the right way. This met our marks. The order within either group wasn't tested. Which way HfO2's phases move with more Y, Sr, Ba, Mg or Ce, against experiment: 5 of 6 go the right way. This met our marks. The wrong one is Mg's."], "members": [{"member": "Hf0.5Zr0.5O2", "r²SCAN+rVV10": -11.4, "r²SCAN": -27.1, "PBEsol": -27.7, "LDA": -14.9, "HSE06": -36.7}, {"member": "HfO2", "r²SCAN+rVV10": -15.1, "r²SCAN": -31.3, "PBEsol": -30.8, "LDA": -18.8, "HSE06": -39.7}, {"member": "ZrO2", "r²SCAN+rVV10": -8.0, "r²SCAN": -22.8, "PBEsol": -24.8, "LDA": -11.5, "HSE06": -33.5}], "agreement": {"margin": 2.0, "all methods": {"on_each_member's_sign": {"agree": 3, "disagree": 0}, "on_each_pair's_order": {"agree": 3, "disagree": 0}}, "r²SCAN against r²SCAN+rVV10": {"on_each_member's_sign": {"agree": 3, "disagree": 0}, "on_each_pair's_order": {"agree": 3, "disagree": 0}, "mean_difference": -15.6, "mean_absolute_difference_as_percent_of_the_mean_size": 135.4, "mean_absolute_difference_in_changes_between_members_as_percent_of_their_mean_size": 19.7}, "PBEsol against r²SCAN+rVV10": {"on_each_member's_sign": {"agree": 3, "disagree": 0}, "on_each_pair's_order": {"agree": 3, "disagree": 0}, "mean_difference": -16.3, "mean_absolute_difference_as_percent_of_the_mean_size": 141.4, "mean_absolute_difference_in_changes_between_members_as_percent_of_their_mean_size": 15.5}, "LDA against r²SCAN+rVV10": {"on_each_member's_sign": {"agree": 3, "disagree": 0}, "on_each_pair's_order": {"agree": 3, "disagree": 0}, "mean_difference": -3.57, "mean_absolute_difference_as_percent_of_the_mean_size": 31.0, "mean_absolute_difference_in_changes_between_members_as_percent_of_their_mean_size": 2.8}, "HSE06 against r²SCAN+rVV10": {"on_each_member's_sign": {"agree": 3, "disagree": 0}, "on_each_pair's_order": {"agree": 3, "disagree": 0}, "mean_difference": -25.1, "mean_absolute_difference_as_percent_of_the_mean_size": 218.6, "mean_absolute_difference_in_changes_between_members_as_percent_of_their_mean_size": 12.7}}}, {"quantity": "the tetragonal (P4₂/nmc) phase's energy over the polar phase's, in meV per formula unit", "methods_and_checks": ["DFT, from structures that the learned potential PET-MAD proposed. Each semilocal functional has its own relaxations, and any other method is a single point on those of r²SCAN+rVV10. The nearest checks against measurements follow, for r²SCAN+rVV10. The tetragonal phase's energy over the monoclinic's at 0 K, against the heats of that change in hot HfO2 and ZrO2: 28% too high on 2 values (mark 30%); the change is 98% off. This missed our marks. Whether the dopants with which one lab found a high remanent polarisation (Y, La, Sr, Ba, Nd, Sm and Er) favour polar over monoclinic HfO2, at 6.25%, more than those with a low one (Al, Ga, In, Mg, Co and Ni): 42 of 42 pairs go the right way. This met our marks. The order within either group wasn't tested. Which way HfO2's phases move with more Y, Sr, Ba, Mg or Ce, against experiment: 5 of 6 go the right way. This met our marks. The wrong one is Mg's."], "members": [{"member": "Hf0.5Zr0.5O2", "r²SCAN+rVV10": 45.8, "r²SCAN": 46.6, "PBEsol": 40.4, "LDA": 29.8, "HSE06": 45.2}, {"member": "HfO2", "note": "Its own record lists a doubt. The cell that is listed as tetragonal is so only on average. It has distorted with the cell's own period, and only 67% of the Hf and Zr that could have eight bonds keep them. An undistorted tetragonal phase would lie higher.", "r²SCAN+rVV10": 63.9, "r²SCAN": 64.5, "PBEsol": 55.3, "LDA": 49.5, "HSE06": 57.6}, {"member": "ZrO2", "r²SCAN+rVV10": 24.3, "r²SCAN": 27.3, "PBEsol": 20.8, "LDA": 6.4, "HSE06": 27.3}], "agreement": {"margin": 2.0, "all methods": {"on_each_member's_sign": {"agree": 3, "disagree": 0}, "on_each_pair's_order": {"agree": 3, "disagree": 0}}, "r²SCAN against r²SCAN+rVV10": {"on_each_member's_sign": {"agree": 3, "disagree": 0}, "on_each_pair's_order": {"agree": 3, "disagree": 0}, "mean_difference": 1.47, "mean_absolute_difference_as_percent_of_the_mean_size": 3.3, "mean_absolute_difference_in_changes_between_members_as_percent_of_their_mean_size": 6.1}, "PBEsol against r²SCAN+rVV10": {"on_each_member's_sign": {"agree": 3, "disagree": 0}, "on_each_pair's_order": {"agree": 3, "disagree": 0}, "mean_difference": -5.83, "mean_absolute_difference_as_percent_of_the_mean_size": 13.1, "mean_absolute_difference_in_changes_between_members_as_percent_of_their_mean_size": 12.9}, "LDA against r²SCAN+rVV10": {"on_each_member's_sign": {"agree": 3, "disagree": 0}, "on_each_pair's_order": {"agree": 3, "disagree": 0}, "mean_difference": -16.1, "mean_absolute_difference_as_percent_of_the_mean_size": 36.0, "mean_absolute_difference_in_changes_between_members_as_percent_of_their_mean_size": 8.8}, "HSE06 against r²SCAN+rVV10": {"on_each_member's_sign": {"agree": 3, "disagree": 0}, "on_each_pair's_order": {"agree": 3, "disagree": 0}, "mean_difference": -1.3, "mean_absolute_difference_as_percent_of_the_mean_size": 7.4, "mean_absolute_difference_in_changes_between_members_as_percent_of_their_mean_size": 23.5}}}, {"quantity": "the polar phase's gap, in eV", "methods_and_checks": ["DFT, from structures that the learned potential PET-MAD proposed. Each semilocal functional has its own relaxations, and any other method is a single point on those of r²SCAN+rVV10. The gap counts a defect's level. The nearest checks against measurements follow. The HSE06 gap, against a film of Hf0.5Zr0.5O2: 6% too high on 1 value (mark 10%). This met our marks."], "members": [{"member": "Hf0.5Zr0.5O2", "r²SCAN+rVV10": 4.46, "r²SCAN": 4.48, "PBEsol": 3.92, "LDA": 3.9, "HSE06": 5.54}, {"member": "HfO2", "r²SCAN+rVV10": 4.67, "r²SCAN": 4.7, "PBEsol": 4.12, "LDA": 4.07, "HSE06": 5.78}, {"member": "ZrO2", "r²SCAN+rVV10": 4.29, "r²SCAN": 4.31, "PBEsol": 3.76, "LDA": 3.75, "HSE06": 5.35}], "agreement": {"margin": 0.03, "all methods": {"on_each_member's_sign": {"agree": 3, "disagree": 0}, "on_each_pair's_order": {"agree": 3, "disagree": 0}}, "r²SCAN against r²SCAN+rVV10": {"on_each_member's_sign": {"agree": 3, "disagree": 0}, "on_each_pair's_order": {"agree": 3, "disagree": 0}, "mean_difference": 0.0233, "mean_absolute_difference_as_percent_of_the_mean_size": 0.5, "mean_absolute_difference_in_changes_between_members_as_percent_of_their_mean_size": 2.6}, "PBEsol against r²SCAN+rVV10": {"on_each_member's_sign": {"agree": 3, "disagree": 0}, "on_each_pair's_order": {"agree": 3, "disagree": 0}, "mean_difference": -0.54, "mean_absolute_difference_as_percent_of_the_mean_size": 12.1, "mean_absolute_difference_in_changes_between_members_as_percent_of_their_mean_size": 5.3}, "LDA against r²SCAN+rVV10": {"on_each_member's_sign": {"agree": 3, "disagree": 0}, "on_each_pair's_order": {"agree": 3, "disagree": 0}, "mean_difference": -0.567, "mean_absolute_difference_as_percent_of_the_mean_size": 12.7, "mean_absolute_difference_in_changes_between_members_as_percent_of_their_mean_size": 15.8}, "HSE06 against r²SCAN+rVV10": {"on_each_member's_sign": {"agree": 3, "disagree": 0}, "on_each_pair's_order": {"agree": 3, "disagree": 0}, "mean_difference": 1.08, "mean_absolute_difference_as_percent_of_the_mean_size": 24.2, "mean_absolute_difference_in_changes_between_members_as_percent_of_their_mean_size": 13.2}}}, {"quantity": "the barrier to uniform reversal by the tetragonal structure, in meV per formula unit", "methods_and_checks": ["DFT, from structures that the learned potential PET-MAD proposed. Each semilocal functional has its own relaxations, and any other method is a single point on those of r²SCAN+rVV10. A barrier is its top over the starting state, so it leaves out the larger climb from any lower structure on the way. Barriers have no measured values. The nearest checks against measurements follow, for r²SCAN+rVV10. The steepest slope of a uniform reversal's energy against its polarisation, on the route where it's least, against the coercive fields along c of (111) HfO2 films with Ce, Y or Zr: 7.7 times as large on 5 values (mark 50%). This missed our marks. Films switch by nuclei and moving walls."], "members": [{"member": "Hf0.5Zr0.5O2", "r²SCAN+rVV10": 65.7, "r²SCAN": 64.2, "PBEsol": 60.3, "LDA": 62.0, "HSE06": 61.2}, {"member": "HfO2", "r²SCAN+rVV10": 86.4, "r²SCAN": 81.4, "PBEsol": 78.4, "LDA": 79.9, "HSE06": 78.0}, {"member": "ZrO2", "r²SCAN+rVV10": 51.9, "r²SCAN": 49.7, "PBEsol": 48.6, "LDA": 46.9, "HSE06": 49.0}], "agreement": {"margin": 2.0, "all methods": {"on_each_member's_sign": {"agree": 3, "disagree": 0}, "on_each_pair's_order": {"agree": 3, "disagree": 0}}, "r²SCAN against r²SCAN+rVV10": {"on_each_member's_sign": {"agree": 3, "disagree": 0}, "on_each_pair's_order": {"agree": 3, "disagree": 0}, "mean_difference": -2.9, "mean_absolute_difference_as_percent_of_the_mean_size": 4.3, "mean_absolute_difference_in_changes_between_members_as_percent_of_their_mean_size": 10.1}, "PBEsol against r²SCAN+rVV10": {"on_each_member's_sign": {"agree": 3, "disagree": 0}, "on_each_pair's_order": {"agree": 3, "disagree": 0}, "mean_difference": -5.57, "mean_absolute_difference_as_percent_of_the_mean_size": 8.2, "mean_absolute_difference_in_changes_between_members_as_percent_of_their_mean_size": 13.6}, "LDA against r²SCAN+rVV10": {"on_each_member's_sign": {"agree": 3, "disagree": 0}, "on_each_pair's_order": {"agree": 3, "disagree": 0}, "mean_difference": -5.07, "mean_absolute_difference_as_percent_of_the_mean_size": 7.5, "mean_absolute_difference_in_changes_between_members_as_percent_of_their_mean_size": 8.1}, "HSE06 against r²SCAN+rVV10": {"on_each_member's_sign": {"agree": 3, "disagree": 0}, "on_each_pair's_order": {"agree": 3, "disagree": 0}, "mean_difference": -5.27, "mean_absolute_difference_as_percent_of_the_mean_size": 7.7, "mean_absolute_difference_in_changes_between_members_as_percent_of_their_mean_size": 15.9}}}, {"quantity": "the barrier to uniform reversal across the cation planes, in meV per formula unit", "methods_and_checks": ["DFT, from structures that the learned potential PET-MAD proposed. Each semilocal functional has its own relaxations, and any other method is a single point on those of r²SCAN+rVV10. A barrier is its top over the starting state, so it leaves out the larger climb from any lower structure on the way. Barriers have no measured values. The nearest checks against measurements follow, for r²SCAN+rVV10. The steepest slope of a uniform reversal's energy against its polarisation, on the route where it's least, against the coercive fields along c of (111) HfO2 films with Ce, Y or Zr: 7.7 times as large on 5 values (mark 50%). This missed our marks. Films switch by nuclei and moving walls."], "members": [{"member": "Hf0.5Zr0.5O2", "r²SCAN+rVV10": 140.0, "r²SCAN": 150.5, "PBEsol": 141.7, "LDA": 140.7, "HSE06": 167.5}, {"member": "HfO2", "r²SCAN+rVV10": 156.3, "r²SCAN": 166.9, "PBEsol": 156.3, "LDA": 155.0, "HSE06": 181.8}, {"member": "ZrO2", "r²SCAN+rVV10": 125.4, "r²SCAN": 136.1, "PBEsol": 128.4, "LDA": 127.4, "HSE06": 154.2}], "agreement": {"margin": 2.0, "all methods": {"on_each_member's_sign": {"agree": 3, "disagree": 0}, "on_each_pair's_order": {"agree": 3, "disagree": 0}}, "r²SCAN against r²SCAN+rVV10": {"on_each_member's_sign": {"agree": 3, "disagree": 0}, "on_each_pair's_order": {"agree": 3, "disagree": 0}, "mean_difference": 10.6, "mean_absolute_difference_as_percent_of_the_mean_size": 7.5, "mean_absolute_difference_in_changes_between_members_as_percent_of_their_mean_size": 0.6}, "PBEsol against r²SCAN+rVV10": {"on_each_member's_sign": {"agree": 3, "disagree": 0}, "on_each_pair's_order": {"agree": 3, "disagree": 0}, "mean_difference": 1.57, "mean_absolute_difference_as_percent_of_the_mean_size": 1.1, "mean_absolute_difference_in_changes_between_members_as_percent_of_their_mean_size": 9.7}, "LDA against r²SCAN+rVV10": {"on_each_member's_sign": {"agree": 3, "disagree": 0}, "on_each_pair's_order": {"agree": 3, "disagree": 0}, "mean_difference": 0.467, "mean_absolute_difference_as_percent_of_the_mean_size": 0.9, "mean_absolute_difference_in_changes_between_members_as_percent_of_their_mean_size": 10.7}, "HSE06 against r²SCAN+rVV10": {"on_each_member's_sign": {"agree": 3, "disagree": 0}, "on_each_pair's_order": {"agree": 3, "disagree": 0}, "mean_difference": 27.3, "mean_absolute_difference_as_percent_of_the_mean_size": 19.4, "mean_absolute_difference_in_changes_between_members_as_percent_of_their_mean_size": 10.7}}}, {"quantity": "the barrier on the lowest free path found, in meV per formula unit", "methods_and_checks": ["DFT, from structures that the learned potential PET-MAD proposed. Each semilocal functional has its own relaxations, and any other method is a single point on those of r²SCAN+rVV10. A barrier is its top over the starting state, so it leaves out the larger climb from any lower structure on the way. On a free path the rows of atoms needn't reverse in step, so its barrier depends on the cell's size. The main method is r²SCAN+rVV10. The other methods have only the saddle that is highest in the main one. Barriers have no measured values. The nearest checks against measurements follow, for r²SCAN+rVV10. The steepest slope of a uniform reversal's energy against its polarisation, on the route where it's least, against the coercive fields along c of (111) HfO2 films with Ce, Y or Zr: 7.7 times as large on 5 values (mark 50%). This missed our marks. Films switch by nuclei and moving walls."], "members": [{"member": "Hf0.5Zr0.5O2", "r²SCAN+rVV10": 39.8, "r²SCAN": 44.4, "PBEsol": 40.1, "LDA": 38.8, "HSE06": 49.8}, {"member": "HfO2", "r²SCAN+rVV10": 40.1, "r²SCAN": 44.7, "PBEsol": 40.3, "LDA": 38.9, "HSE06": 49.8}, {"member": "ZrO2", "r²SCAN+rVV10": 36.5, "r²SCAN": 41.4, "PBEsol": 37.1, "LDA": 35.9, "HSE06": 47.1}], "agreement": {"margin": 2.0, "all methods": {"on_each_member's_sign": {"agree": 3, "disagree": 0}, "on_each_pair's_order": {"agree": 2, "disagree": 0, "too_close_to_tell": 1}}, "r²SCAN against r²SCAN+rVV10": {"on_each_member's_sign": {"agree": 3, "disagree": 0}, "on_each_pair's_order": {"agree": 2, "disagree": 0, "too_close_to_tell": 1}, "mean_difference": 4.7, "mean_absolute_difference_as_percent_of_the_mean_size": 12.1, "mean_absolute_difference_in_changes_between_members_as_percent_of_their_mean_size": 8.3}, "PBEsol against r²SCAN+rVV10": {"on_each_member's_sign": {"agree": 3, "disagree": 0}, "on_each_pair's_order": {"agree": 2, "disagree": 0, "too_close_to_tell": 1}, "mean_difference": 0.367, "mean_absolute_difference_as_percent_of_the_mean_size": 0.9, "mean_absolute_difference_in_changes_between_members_as_percent_of_their_mean_size": 11.1}, "LDA against r²SCAN+rVV10": {"on_each_member's_sign": {"agree": 3, "disagree": 0}, "on_each_pair's_order": {"agree": 2, "disagree": 0, "too_close_to_tell": 1}, "mean_difference": -0.933, "mean_absolute_difference_as_percent_of_the_mean_size": 2.4, "mean_absolute_difference_in_changes_between_members_as_percent_of_their_mean_size": 16.7}, "HSE06 against r²SCAN+rVV10": {"on_each_member's_sign": {"agree": 3, "disagree": 0}, "on_each_pair's_order": {"agree": 2, "disagree": 0, "too_close_to_tell": 1}, "mean_difference": 10.1, "mean_absolute_difference_as_percent_of_the_mean_size": 26.0, "mean_absolute_difference_in_changes_between_members_as_percent_of_their_mean_size": 25.0}}}, {"quantity": "the polarisation that reverses by the tetragonal structure, in μC/cm²", "methods_and_checks": ["DFT, from structures that the learned potential PET-MAD proposed. Each semilocal functional has its own relaxations, and any other method is a single point on those of r²SCAN+rVV10. The nearest checks against measurements follow, for r²SCAN+rVV10. The polarisation by the tetragonal route, against spontaneous ones inferred from Y-doped HfO2 films: 12% off on 3 values (mark 20%). This met our marks. That polarisation, against √3 times the remanent one of (111) HfO2 films with Ce, Y or Zr: 2.1 times as large on 5 values (mark 20%); the changes are 46% off; 2 of 2 go the right way. This missed our marks. A remanent value counts only the part of a film that is polar and switches."], "members": [{"member": "Hf0.5Zr0.5O2", "r²SCAN+rVV10": 48.2, "r²SCAN": 46.4, "PBEsol": 48.5, "LDA": 50.3}, {"member": "HfO2", "r²SCAN+rVV10": 48.6, "r²SCAN": 46.7, "PBEsol": 48.8, "LDA": 50.9}, {"member": "ZrO2", "r²SCAN+rVV10": 47.5, "r²SCAN": 45.5, "PBEsol": 48.0, "LDA": 49.4}], "agreement": {"margin": 0.3, "all methods": {"on_each_member's_sign": {"agree": 3, "disagree": 0}, "on_each_pair's_order": {"agree": 2, "disagree": 0, "too_close_to_tell": 1}}, "r²SCAN against r²SCAN+rVV10": {"on_each_member's_sign": {"agree": 3, "disagree": 0}, "on_each_pair's_order": {"agree": 2, "disagree": 0, "too_close_to_tell": 1}, "mean_difference": -1.9, "mean_absolute_difference_as_percent_of_the_mean_size": 4.0, "mean_absolute_difference_in_changes_between_members_as_percent_of_their_mean_size": 18.2}, "PBEsol against r²SCAN+rVV10": {"on_each_member's_sign": {"agree": 3, "disagree": 0}, "on_each_pair's_order": {"agree": 2, "disagree": 0, "too_close_to_tell": 1}, "mean_difference": 0.333, "mean_absolute_difference_as_percent_of_the_mean_size": 0.7, "mean_absolute_difference_in_changes_between_members_as_percent_of_their_mean_size": 27.3}, "LDA against r²SCAN+rVV10": {"on_each_member's_sign": {"agree": 3, "disagree": 0}, "on_each_pair's_order": {"agree": 3, "disagree": 0}, "mean_difference": 2.1, "mean_absolute_difference_as_percent_of_the_mean_size": 4.4, "mean_absolute_difference_in_changes_between_members_as_percent_of_their_mean_size": 36.4}}}, {"quantity": "the polarisation that reverses across the cation planes, in μC/cm²", "methods_and_checks": ["DFT, from structures that the learned potential PET-MAD proposed. Each semilocal functional has its own relaxations, and any other method is a single point on those of r²SCAN+rVV10. The nearest checks against measurements follow, for r²SCAN+rVV10. The polarisation by the tetragonal route, against spontaneous ones inferred from Y-doped HfO2 films: 12% off on 3 values (mark 20%). This met our marks. That polarisation, against √3 times the remanent one of (111) HfO2 films with Ce, Y or Zr: 2.1 times as large on 5 values (mark 20%); the changes are 46% off; 2 of 2 go the right way. This missed our marks. A remanent value counts only the part of a film that is polar and switches."], "members": [{"member": "Hf0.5Zr0.5O2", "r²SCAN+rVV10": 65.4, "r²SCAN": 66.9, "PBEsol": 65.8, "LDA": 65.5}, {"member": "HfO2", "r²SCAN+rVV10": 66.4, "r²SCAN": 67.8, "PBEsol": 66.6, "LDA": 66.2}, {"member": "ZrO2", "r²SCAN+rVV10": 65.1, "r²SCAN": 66.7, "PBEsol": 65.4, "LDA": 65.4}], "agreement": {"margin": 0.3, "all methods": {"on_each_member's_sign": {"agree": 3, "disagree": 0}, "on_each_pair's_order": {"agree": 2, "disagree": 0, "too_close_to_tell": 1}}, "r²SCAN against r²SCAN+rVV10": {"on_each_member's_sign": {"agree": 3, "disagree": 0}, "on_each_pair's_order": {"agree": 2, "disagree": 0, "too_close_to_tell": 1}, "mean_difference": 1.5, "mean_absolute_difference_as_percent_of_the_mean_size": 2.3, "mean_absolute_difference_in_changes_between_members_as_percent_of_their_mean_size": 15.4}, "PBEsol against r²SCAN+rVV10": {"on_each_member's_sign": {"agree": 3, "disagree": 0}, "on_each_pair's_order": {"agree": 2, "disagree": 0, "too_close_to_tell": 1}, "mean_difference": 0.3, "mean_absolute_difference_as_percent_of_the_mean_size": 0.5, "mean_absolute_difference_in_changes_between_members_as_percent_of_their_mean_size": 15.4}, "LDA against r²SCAN+rVV10": {"on_each_member's_sign": {"agree": 3, "disagree": 0}, "on_each_pair's_order": {"agree": 2, "disagree": 0, "too_close_to_tell": 1}, "mean_difference": 0.0667, "mean_absolute_difference_as_percent_of_the_mean_size": 0.3, "mean_absolute_difference_in_changes_between_members_as_percent_of_their_mean_size": 38.5}}}]}